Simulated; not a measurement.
{"formula": "TbCr4Al8", "space_group": "I4/mmm", "property": "Bader charges", "method": {"name": "r²SCAN, with Bader's analysis of the density", "program": "our DFT code", "known_error": "In our tests on ten compounds of lanthanides with 4f in the core, our DFT code's charge on the lanthanide was 0.03 to 0.08 e higher than VASP's, and no other element's differed by more."}, "notes": ["Sites are numbered by element in the order of the structure's list, and are given only where an element's atoms differ by 0.05 e or more.", "A Bader charge is not an oxidation state: in a salt it's usually smaller, and in an alloy it also counts how the atoms share the space.", "Our own script averages the atoms' charges, and gives any maximum of the density on a bond between two like atoms of a non-metal or metalloid to those atoms.", "Electrons between the atoms, as in an electride, count as an atom's unless the density has a maximum there.", "The remaining notes are on the crystal's structure and ground state.", "Tb is calculated as trivalent, with its 4f electrons held in the core, so their moment and levels are left out. Its PAW file is pslibrary's, regenerated with an added f projector that was set by agreement with VASP.", "r²SCAN can give a metal moments that are too large, or that the real one lacks, and can choose the wrong order."], "values": {"mean_charges_e": {"Tb": 1.46, "Cr": -0.51, "Al": 0.07}, "charges_of_unlike_sites_e": {"Al1": 0.14, "Al2": 0.0}, "mean_basin_volumes_Å3": {"Tb": 17.7, "Cr": 16.7, "Al": 15.8}}, "structure": {"cell": {"a": 9.017, "c": 5.19}, "sites": [["Tb", "2a", 0, 0, 0], ["Cr", "8f", 0.25, 0.25, 0.25], ["Al", "8i", 0.3488, 0, 0], ["Al", "8j", 0.2745, 0.5, 0]], "relaxed_in": "r²SCAN", "starting_structure": "a calculated one from the Materials Project"}, "ground_state": {"method": "r²SCAN", "program": "our DFT code", "energy_above_hull_meV_per_atom": 0, "magnetic_order_without_4f_moments": "antiferromagnetic"}, "run_times": {"this_property": ["Our DFT code, r²SCAN single point with Bader charges (26 atoms, 250 k-points, spin-polarised): 60 s on 16 vCPUs (AMD EPYC)."]}}